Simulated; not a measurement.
{"formula": "ZrCoSb", "space_group": "F-43m", "property": "relaxed structure and ground state", "method": {"name": "r²SCAN+D4", "program": "dft", "in_general": "The crystal is relaxed with density functional theory in a plane-wave PAW code, using r²SCAN+D4, with spin. That is r²SCAN, a meta-GGA functional, with the D4 correction for dispersion forces. DFT starts from a learned potential's guess (PET-MAD or PET-OMat) where that lies near the starting structure, and from the starting structure too where the guess goes far. A few collinear magnetic orders are tried wherever a moment survives, and the relaxation keeps the starting symmetry unless such an order lowers it. All this is at 0 K, for perfectly ordered crystals, without zero-point energy, spin–orbit coupling or a Hubbard U. D4 adds an attraction between pairs of atoms, whose strength goes by their elements, their numbers of neighbours and their estimated charges, and a term for triples. For many elements the pairs' strength can change abruptly with the number of neighbours, which put steps of up to 40 meV per atom in the energies of their measured crystals as we scaled the cells. Such steps turned up with Be, Na, Mg, K, Ca, Cr, Mn, Fe, Co, Ni, Rb, Sr, Tc, Ru, Pd, In, Sn, Cs, Ba, Eu, Re, Os, Tl and Pb, though seldom with some of them. Smaller ones, of up to about 7 meV per atom, also turned up with some of the other elements, most often Mo and W.", "caveats": ["r²SCAN puts the magnetic metals Cr, Fe and Co too low in energy beside many of their compounds, so one that has been made can seem unstable, most of all where that element is among its competing phases. In our tests, the formation energies of CoSb, Co₂P, Zr₂Co, HfCo₂, FeGe, FeSi and Cr₃Si lay about 0.1 to 0.2 eV per atom above measured ones, but those of Pt's alloys with Cr or Fe (CrPt₃, FePt, FePt₃ and Fe₃Pt) lay about as far below."]}, "notes": ["r²SCAN puts the magnetic metals Cr, Fe and Co too low in energy beside many of their compounds, so one that has been made can seem unstable, most of all where that element is among its competing phases. In our tests, the formation energies of CoSb, Co₂P, Zr₂Co, HfCo₂, FeGe, FeSi and Cr₃Si lay about 0.1 to 0.2 eV per atom above measured ones, but those of Pt's alloys with Cr or Fe (CrPt₃, FePt, FePt₃ and Fe₃Pt) lay about as far below.", "The dispersion term of r²SCAN+D4 can change abruptly with an atom's number of neighbours. As we scaled measured crystals' cells, this put steps of up to 9 meV per atom in the energies of some with Co. We didn't check this crystal or its elements' references for such a step. One could make its cell and energy wrong."], "values": {"volume_Å3_per_atom": 18.46, "density_g_per_cm3": 8.15, "formation_energy_eV_per_atom": -0.774, "band_gap_eV": 1.22, "least_direct_gap_eV": 1.97, "magnetic_order": "none"}, "structure": {"cell": {"a": 6.051}, "sites": [["Zr", "4a", 0, 0, 0], ["Co", "4c", 0.25, 0.25, 0.25], ["Sb", "4b", 0.5, 0.5, 0.5]], "relaxed_in": "r²SCAN+D4", "starting_structure": "a calculated one from the Open Quantum Materials Database", "before_relaxation": {"space_group": "F-43m", "cell": {"a": 6.069}, "sites": [["Zr", "4a", 0, 0, 0], ["Co", "4c", 0.25, 0.25, 0.25], ["Sb", "4b", 0.5, 0.5, 0.5]]}}, "notes_on_the_results": {"notes": ["Relaxed ZrCoSb: space group F-43m, 3 atoms in the primitive cell, 18.46 Å³ per atom, 8.15 g/cm³", "Neighbours: Zr has 4 Co at 2.62 Å and 6 Sb at 3.03 Å. Co has 4 Zr at 2.62 Å and 4 Sb at 2.62 Å. Sb has 4 Co at 2.62 Å and 6 Zr at 3.03 Å.", "Formation energy: −0.774 eV per atom, from ω-Zr (space group P6/mmm; r²SCAN+D4 puts this form 13 meV per atom lower than hcp Zr), ferromagnetic fcc Co (space group Fm-3m; r²SCAN+D4 puts this form 26 meV per atom lower than hcp Co) and rhombohedral Sb (space group R-3m).", "Magnetism: no moments survive from a start with parallel spins.", "Band gap (r²SCAN+D4): 1.22 eV, indirect, from L to X. The least direct gap is 1.97 eV, at a point near k = (1, 0.1, 0.01). Here k is in the reciprocal axes of the conventional cell."]}, "run_times": {"this_calculation": ["The learned potential PET-OMat, first guess at the structure, which DFT may not use (3 atoms): 7 s on 4 vCPUs (Intel Xeon).", "r²SCAN+D4 single point, 2 runs (3 atoms): 5 s (9×9×9 k-mesh) and 6 s (6×6×6 k-mesh, spin-polarised) on 4 vCPUs (Intel Xeon).", "r²SCAN+D4 relaxation (3 atoms, 6×6×6 k-mesh, 4 steps): 3 s on 4 vCPUs (AMD EPYC).", "r²SCAN+D4 single point with band energies, 4 runs (3 atoms, 6×6×6 k-mesh): from 3 s (bands at 47 k-points) to 4 s (bands at 7 k-points) on 4 vCPUs, summing to 13 s.", "Together these used 2.3 vCPU-minutes."]}}